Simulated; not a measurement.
{"formula": "ScCrTaO6", "space_group": "P4_2nm", "property": "magnetocrystalline anisotropy and orbital moments", "method": {"name": "r²SCAN with spin–orbit coupling, in the projected form, by second variation, without the spins' canting", "program": "dft", "known_error": "Our tests hardly cover such a crystal, and so don't give its error. r²SCAN has no unique form for spins that can tilt. On 60 random magnets with small cells, in the DFT code but with older PAW data and coarser k-meshes, the spin–orbit part in its multicollinear form, which we trust less, differed from the projected form's by a median of 21%, and had the other sign for 6."}, "notes": ["The anisotropy is for 0 K, and includes the dipolar energy. We haven't tested the orbital moments against measurements.", "An element's sites are numbered as they come in the structure.", "The remaining notes are on the crystal's structure and ground state.", "r²SCAN+U can choose the wrong magnetic order, or give one to a crystal that really has none."], "caution": "Some of these results are doubtful; see the notes after them.", "values": {"anisotropy_constant_MJ_per_m3": 0.028, "anisotropy_energy_meV_per_magnetic_atom": 0.017, "easy_axis": "c", "direction_is_clear_of_the_known_error": false, "spin_magnetisation_T": 0.23, "orbital_moments_μB": {"spins along c": {"Cr": -0.032, "Ta": -0.003}, "spins along a": {"Cr": -0.036, "Ta": -0.004}}}, "structure": {"cell": {"a": 4.648, "c": 9.184}, "sites": [["Sc", "2a", 0, 0, 0], ["Cr", "2a", 0, 0, 0.3294], ["Ta", "2a", 0, 0, 0.662], ["O", "4c", 0.1865, 0.1865, 0.4927], ["O", "4c", 0.2002, 0.2002, 0.1752], ["O", "4c", 0.2104, 0.2104, 0.8201]], "relaxed_in": "r²SCAN+U (U = 1 eV on Cr)", "starting_structure": "a calculated one from the Alexandria database"}, "ground_state": {"method": "r²SCAN+U", "program": "dft", "energy_above_hull_meV_per_atom": 84, "magnetic_order": "ferromagnetic"}, "notes_on_the_results": {"notes": ["These values may be far off, even in sign, since it is an insulator whose Cr has 2 of one spin's d orbitals, and none of the other's, over 80% full.", "Spin–orbit coupling is added to the collinear state by second variation. In r²SCAN the spin moments within atomic spheres are Cr 1.73, O3 −0.05 μB. This calculation leaves out the U, so its moments and gap differ from the ground state's. Without spin–orbit coupling, and on a rough k-mesh, the gap is about 0.3 eV.", "The easy axis comes out as c. Spins at right angles to it, along a, cost 0.0174 meV per magnetic atom more, so K = 0.0281 MJ/m³, to within about 0.0002 from the k-points and their smearing. K is less than semilocal functionals usually miss by in an insulator, so which direction is easier isn't settled.", "In meV per magnetic atom, the energy along a less that along c is made of +0.0153 from spin–orbit coupling in second variation and +0.0021 from the dipolar fields between the atoms (without a sample's shape). Half the change in each element's spin–orbit energy is Sc −0.0001, Cr +0.0587, Ta −0.0498, O +0.0083. That splits what two elements cause together equally between them, and would add up to the first part if second order were exact.", "Orbital moments are means over a site's atoms, projected on orthogonalised (Löwdin) atomic orbitals, in second variation, and positive where parallel to the atom's spin.", "The anisotropy field 2|K|/M would be 0.301 T and the hardness 0.80, but no field, magnetic hardness or energy product is given as a value, since K's sign isn't settled.", "The elements' parts nearly cancel, so second variation may be far off a self-consistent result.", "The dipolar part is summed over the spin density of the run without spin–orbit coupling. It leaves out each atom's field on itself, taking an atom to be all the points that lie nearest to it. With touching spheres as the atoms, it would be +0.0023 meV per magnetic atom, in place of +0.0021.", "In its projected form, r²SCAN sees the spin density only along the direction that is being tested, so a tilt of the spins away from that direction has no exchange field. Symmetry lets the spins cant when they lie along some of these directions. The projected form leaves out the energy of that canting, which can exceed the whole anisotropy, and reverse its sign. Second variation in the multicollinear form, which includes canting but can also give an ion a false anisotropy, above all one of spin ½, would make the whole energy along a less that along c +0.054 meV per magnetic atom, in place of +0.017.", "The finest k-mesh has 512 points, with a smearing of 0.05 eV. The directions are compared by their free energies at that smearing. The PAW data and the cutoff, of 594 eV, are the defaults of the DFT code.", "The remaining notes are on the crystal's structure and ground state.", "In our tests on oxides of tetravalent or pentavalent Cr, so narrow a gap in r²SCAN with a U was typically a quarter of HSE06's. So it may be several times too narrow, though the only one that we could set against measurement was too wide."]}, "run_times": {"this_property": ["r²SCAN single point (18 atoms, 64 k-points, spin-polarised): 32 s on 4 vCPUs (Intel Xeon).", "NumPy and SciPy, dipolar sum over the spin density: 14 s on 4 vCPUs (Intel Xeon).", "r²SCAN single point with force-theorem magnetic anisotropy, continued from the converged state, 3 runs (18 atoms, 64 k-points, spin-polarised): from 80 s to 4.2 min (512-point k-mesh for the non-self-consistent bands) on 4 vCPUs (Intel Xeon), summing to 9.4 min.", "Together these used 41 vCPU-minutes."]}}